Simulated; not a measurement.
{"series": "Al0.83Sc0.17N with 1 X on cation sites, in a cell of 48 formula units, stress-free", "what_changes": "the element X", "about": "These values are gathered from the members' own records, and the series may have further members that aren't given here. A pair of members is compared in the methods that have both. The methods disagree on it if two put it in opposite orders, each by more than any stated margin, and it's otherwise too close to tell if one is within that margin. Signs are counted likewise. A percentage is null where the mean size is within the margin. Agreement between methods doesn't show that they're right.", "quantities": [{"quantity": "the rock salt phase's energy over the wurtzite phase's, in meV per formula unit", "methods_and_checks": ["DFT, from structures that the learned potential PET-MAD proposed. Each semilocal functional has its own relaxations, and any other method is a single point on those of r²SCAN+rVV10. Rock salt's cations are always quasi-random. The nearest checks against measurements follow, for r²SCAN+rVV10. The dopant's share past which rock salt is lower than wurtzite, against where it first appears in films: 33% off on 4 values (mark 25%). This missed our marks. It's 49% against 35 to 40% in AlScN, 37% against 58% in ZnMgO, and 19% against 30% in AlCrN."], "members": [{"member": "Y", "r²SCAN+rVV10": 223.1, "r²SCAN": 266.8, "PBEsol": 134.5, "LDA": 117.5, "HSE06": 221.1}, {"member": "La", "r²SCAN+rVV10": 273.3, "r²SCAN": 316.1, "PBEsol": 179.7, "LDA": 165.3, "HSE06": 271.5}, {"member": "Lu", "r²SCAN+rVV10": 212.6, "r²SCAN": 256.7, "PBEsol": 125.4, "LDA": 107.4, "HSE06": 212.8}, {"member": "Gd", "r²SCAN+rVV10": 238.0, "r²SCAN": 281.7, "PBEsol": 147.9, "LDA": 131.5, "HSE06": 236.7}, {"member": "In", "r²SCAN+rVV10": 228.1, "r²SCAN": 272.1, "PBEsol": 142.0, "LDA": 124.5, "HSE06": 228.3}], "agreement": {"margin": 2.0, "all methods": {"on_each_member's_sign": {"agree": 5, "disagree": 0}, "on_each_pair's_order": {"agree": 10, "disagree": 0}}, "r²SCAN against r²SCAN+rVV10": {"on_each_member's_sign": {"agree": 5, "disagree": 0}, "on_each_pair's_order": {"agree": 10, "disagree": 0}, "mean_difference": 43.7, "mean_absolute_difference_as_percent_of_the_mean_size": 18.6, "mean_absolute_difference_in_changes_between_members_as_percent_of_their_mean_size": 2.1}, "PBEsol against r²SCAN+rVV10": {"on_each_member's_sign": {"agree": 5, "disagree": 0}, "on_each_pair's_order": {"agree": 10, "disagree": 0}, "mean_difference": -89.1, "mean_absolute_difference_as_percent_of_the_mean_size": 37.9, "mean_absolute_difference_in_changes_between_members_as_percent_of_their_mean_size": 13.1}, "LDA against r²SCAN+rVV10": {"on_each_member's_sign": {"agree": 5, "disagree": 0}, "on_each_pair's_order": {"agree": 10, "disagree": 0}, "mean_difference": -106.0, "mean_absolute_difference_as_percent_of_the_mean_size": 45.0, "mean_absolute_difference_in_changes_between_members_as_percent_of_their_mean_size": 7.4}, "HSE06 against r²SCAN+rVV10": {"on_each_member's_sign": {"agree": 5, "disagree": 0}, "on_each_pair's_order": {"agree": 10, "disagree": 0}, "mean_difference": -0.94, "mean_absolute_difference_as_percent_of_the_mean_size": 0.5, "mean_absolute_difference_in_changes_between_members_as_percent_of_their_mean_size": 4.7}}}, {"quantity": "the wurtzite phase's gap, in eV", "methods_and_checks": ["DFT, from structures that the learned potential PET-MAD proposed. Each semilocal functional has its own relaxations, and any other method is a single point on those of r²SCAN+rVV10. The gap counts a defect's level. The nearest checks against measurements follow. The HSE06 gap, against AlScN, AlBN, AlYN and ZnMgO films: 12% off on 13 values (mark 10%); the changes are 39% off; 7 of 8 go the right way. This missed our marks."], "members": [{"member": "Y", "r²SCAN+rVV10": 4.21, "r²SCAN": 4.23, "PBEsol": 3.7, "LDA": 3.71, "HSE06": 5.06}, {"member": "La", "r²SCAN+rVV10": 3.76, "r²SCAN": 3.78, "PBEsol": 3.27, "LDA": 3.3, "HSE06": 4.64}, {"member": "Lu", "r²SCAN+rVV10": 4.24, "r²SCAN": 4.26, "PBEsol": 3.73, "LDA": 3.73, "HSE06": 5.11}, {"member": "Gd", "r²SCAN+rVV10": 4.18, "r²SCAN": 4.2, "PBEsol": 3.68, "LDA": 3.68, "HSE06": 5.03}, {"member": "In", "r²SCAN+rVV10": 4.24, "r²SCAN": 4.26, "PBEsol": 3.69, "LDA": 3.74, "HSE06": 5.07}], "agreement": {"margin": 0.03, "all methods": {"on_each_member's_sign": {"agree": 5, "disagree": 0}, "on_each_pair's_order": {"agree": 5, "disagree": 0, "too_close_to_tell": 5}}, "r²SCAN against r²SCAN+rVV10": {"on_each_member's_sign": {"agree": 5, "disagree": 0}, "on_each_pair's_order": {"agree": 6, "disagree": 0, "too_close_to_tell": 4}, "mean_difference": 0.02, "mean_absolute_difference_as_percent_of_the_mean_size": 0.5, "mean_absolute_difference_in_changes_between_members_as_percent_of_their_mean_size": 0.0}, "PBEsol against r²SCAN+rVV10": {"on_each_member's_sign": {"agree": 5, "disagree": 0}, "on_each_pair's_order": {"agree": 5, "disagree": 0, "too_close_to_tell": 5}, "mean_difference": -0.512, "mean_absolute_difference_as_percent_of_the_mean_size": 12.4, "mean_absolute_difference_in_changes_between_members_as_percent_of_their_mean_size": 12.7}, "LDA against r²SCAN+rVV10": {"on_each_member's_sign": {"agree": 5, "disagree": 0}, "on_each_pair's_order": {"agree": 6, "disagree": 0, "too_close_to_tell": 4}, "mean_difference": -0.494, "mean_absolute_difference_as_percent_of_the_mean_size": 12.0, "mean_absolute_difference_in_changes_between_members_as_percent_of_their_mean_size": 9.8}, "HSE06 against r²SCAN+rVV10": {"on_each_member's_sign": {"agree": 5, "disagree": 0}, "on_each_pair's_order": {"agree": 6, "disagree": 0, "too_close_to_tell": 4}, "mean_difference": 0.856, "mean_absolute_difference_as_percent_of_the_mean_size": 20.7, "mean_absolute_difference_in_changes_between_members_as_percent_of_their_mean_size": 11.8}}}, {"quantity": "the barrier to uniform reversal by the layered hexagonal structure, in meV per formula unit", "methods_and_checks": ["DFT, from structures that the learned potential PET-MAD proposed. Each semilocal functional has its own relaxations, and any other method is a single point on those of r²SCAN+rVV10. A barrier is its top over the starting state, so it leaves out the larger climb from any lower structure on the way. Barriers have no measured values. The nearest checks against measurements follow, for r²SCAN+rVV10. The steepest slope of a uniform reversal's energy against its polarisation, in stress-free cells, against alloy films' coercive fields: 4.0 times as large on 9 values (mark 50%). This missed our marks. In clamped AlScN it's 6 times. Films switch by nuclei and moving walls. That slope's relative changes, against those of coercive fields: the changes are 39% off; 12 of 14 go the right way. This met our marks."], "members": [{"member": "Y", "r²SCAN+rVV10": 151.8, "r²SCAN": 161.1, "PBEsol": 116.9, "LDA": 112.7, "HSE06": 148.6}, {"member": "La", "r²SCAN+rVV10": 172.3, "r²SCAN": 181.7, "PBEsol": 133.3, "LDA": 129.9, "HSE06": 168.0}, {"member": "Lu", "r²SCAN+rVV10": 148.2, "r²SCAN": 157.6, "PBEsol": 114.4, "LDA": 109.9, "HSE06": 146.0}, {"member": "Gd", "r²SCAN+rVV10": 157.1, "r²SCAN": 166.5, "PBEsol": 121.2, "LDA": 117.1, "HSE06": 154.0}, {"member": "In", "r²SCAN+rVV10": 162.3, "r²SCAN": 171.8, "PBEsol": 128.2, "LDA": 124.2, "HSE06": 160.0}], "agreement": {"margin": 2.0, "all methods": {"on_each_member's_sign": {"agree": 5, "disagree": 0}, "on_each_pair's_order": {"agree": 10, "disagree": 0}}, "r²SCAN against r²SCAN+rVV10": {"on_each_member's_sign": {"agree": 5, "disagree": 0}, "on_each_pair's_order": {"agree": 10, "disagree": 0}, "mean_difference": 9.4, "mean_absolute_difference_as_percent_of_the_mean_size": 5.9, "mean_absolute_difference_in_changes_between_members_as_percent_of_their_mean_size": 0.7}, "PBEsol against r²SCAN+rVV10": {"on_each_member's_sign": {"agree": 5, "disagree": 0}, "on_each_pair's_order": {"agree": 10, "disagree": 0}, "mean_difference": -35.5, "mean_absolute_difference_as_percent_of_the_mean_size": 22.4, "mean_absolute_difference_in_changes_between_members_as_percent_of_their_mean_size": 20.8}, "LDA against r²SCAN+rVV10": {"on_each_member's_sign": {"agree": 5, "disagree": 0}, "on_each_pair's_order": {"agree": 10, "disagree": 0}, "mean_difference": -39.6, "mean_absolute_difference_as_percent_of_the_mean_size": 25.0, "mean_absolute_difference_in_changes_between_members_as_percent_of_their_mean_size": 17.5}, "HSE06 against r²SCAN+rVV10": {"on_each_member's_sign": {"agree": 5, "disagree": 0}, "on_each_pair's_order": {"agree": 10, "disagree": 0}, "mean_difference": -3.02, "mean_absolute_difference_as_percent_of_the_mean_size": 1.9, "mean_absolute_difference_in_changes_between_members_as_percent_of_their_mean_size": 8.7}}}, {"quantity": "the barrier on the lowest free path found, in meV per formula unit", "methods_and_checks": ["DFT, from structures that the learned potential PET-MAD proposed. Each semilocal functional has its own relaxations, and any other method is a single point on those of r²SCAN+rVV10. A barrier is its top over the starting state, so it leaves out the larger climb from any lower structure on the way. On a free path the rows of atoms needn't reverse in step, so its barrier depends on the cell's size. The main method is r²SCAN+rVV10. The other methods have only the saddle that is highest in the main one. Barriers have no measured values. The nearest checks against measurements follow, for r²SCAN+rVV10. The steepest slope of a uniform reversal's energy against its polarisation, in stress-free cells, against alloy films' coercive fields: 4.0 times as large on 9 values (mark 50%). This missed our marks. In clamped AlScN it's 6 times. Films switch by nuclei and moving walls. That slope's relative changes, against those of coercive fields: the changes are 39% off; 12 of 14 go the right way. This met our marks."], "members": [{"member": "Y", "r²SCAN+rVV10": 76.8, "r²SCAN": 73.9, "PBEsol": 73.0, "LDA": 75.8, "HSE06": 73.3}, {"member": "La", "r²SCAN+rVV10": 73.1, "r²SCAN": 69.2, "PBEsol": 71.3, "LDA": 74.5, "HSE06": 68.5}, {"member": "Lu", "r²SCAN+rVV10": 78.8, "r²SCAN": 75.9, "PBEsol": 75.0, "LDA": 77.8, "HSE06": 75.0}, {"member": "Gd", "r²SCAN+rVV10": 76.6, "r²SCAN": 73.7, "PBEsol": 73.4, "LDA": 76.2, "HSE06": 73.1}, {"member": "In", "r²SCAN+rVV10": 81.0, "r²SCAN": 78.6, "PBEsol": 77.5, "LDA": 80.2, "HSE06": 78.3}], "agreement": {"margin": 2.0, "all methods": {"on_each_member's_sign": {"agree": 5, "disagree": 0}, "on_each_pair's_order": {"agree": 5, "disagree": 0, "too_close_to_tell": 5}}, "r²SCAN against r²SCAN+rVV10": {"on_each_member's_sign": {"agree": 5, "disagree": 0}, "on_each_pair's_order": {"agree": 8, "disagree": 0, "too_close_to_tell": 2}, "mean_difference": -3.0, "mean_absolute_difference_as_percent_of_the_mean_size": 3.9, "mean_absolute_difference_in_changes_between_members_as_percent_of_their_mean_size": 16.7}, "PBEsol against r²SCAN+rVV10": {"on_each_member's_sign": {"agree": 5, "disagree": 0}, "on_each_pair's_order": {"agree": 6, "disagree": 0, "too_close_to_tell": 4}, "mean_difference": -3.22, "mean_absolute_difference_as_percent_of_the_mean_size": 4.2, "mean_absolute_difference_in_changes_between_members_as_percent_of_their_mean_size": 25.6}, "LDA against r²SCAN+rVV10": {"on_each_member's_sign": {"agree": 5, "disagree": 0}, "on_each_pair's_order": {"agree": 5, "disagree": 0, "too_close_to_tell": 5}, "mean_difference": -0.36, "mean_absolute_difference_as_percent_of_the_mean_size": 1.2, "mean_absolute_difference_in_changes_between_members_as_percent_of_their_mean_size": 30.0}, "HSE06 against r²SCAN+rVV10": {"on_each_member's_sign": {"agree": 5, "disagree": 0}, "on_each_pair's_order": {"agree": 7, "disagree": 0, "too_close_to_tell": 3}, "mean_difference": -3.62, "mean_absolute_difference_as_percent_of_the_mean_size": 4.7, "mean_absolute_difference_in_changes_between_members_as_percent_of_their_mean_size": 22.8}}}, {"quantity": "the polarisation that reverses by the layered hexagonal structure, in μC/cm²", "methods_and_checks": ["DFT, from structures that the learned potential PET-MAD proposed. Each semilocal functional has its own relaxations, and any other method is a single point on those of r²SCAN+rVV10. The nearest checks against measurements follow, for r²SCAN+rVV10. The polarisation, against the remanent one of AlScN, AlBN, AlYN, AlGdN, GaScN and ZnMgO films: 7% off on 15 values (mark 10%); the changes are 37% off; 6 of 6 go the right way. This met our marks."], "members": [{"member": "Y", "r²SCAN+rVV10": 122.7, "r²SCAN": 122.7, "PBEsol": 121.4, "LDA": 123.0}, {"member": "La", "r²SCAN+rVV10": 123.0, "r²SCAN": 122.9, "PBEsol": 121.7, "LDA": 123.3}, {"member": "Lu", "r²SCAN+rVV10": 122.8, "r²SCAN": 122.8, "PBEsol": 121.6, "LDA": 123.1}, {"member": "Gd", "r²SCAN+rVV10": 122.8, "r²SCAN": 122.8, "PBEsol": 121.6, "LDA": 123.1}, {"member": "In", "r²SCAN+rVV10": 124.1, "r²SCAN": 124.1, "PBEsol": 123.1, "LDA": 124.7}], "agreement": {"margin": 0.3, "all methods": {"on_each_member's_sign": {"agree": 5, "disagree": 0}, "on_each_pair's_order": {"agree": 4, "disagree": 0, "too_close_to_tell": 6}}, "r²SCAN against r²SCAN+rVV10": {"on_each_member's_sign": {"agree": 5, "disagree": 0}, "on_each_pair's_order": {"agree": 4, "disagree": 0, "too_close_to_tell": 6}, "mean_difference": -0.02, "mean_absolute_difference_as_percent_of_the_mean_size": 0.0, "mean_absolute_difference_in_changes_between_members_as_percent_of_their_mean_size": 6.7}, "PBEsol against r²SCAN+rVV10": {"on_each_member's_sign": {"agree": 5, "disagree": 0}, "on_each_pair's_order": {"agree": 4, "disagree": 0, "too_close_to_tell": 6}, "mean_difference": -1.2, "mean_absolute_difference_as_percent_of_the_mean_size": 1.0, "mean_absolute_difference_in_changes_between_members_as_percent_of_their_mean_size": 23.3}, "LDA against r²SCAN+rVV10": {"on_each_member's_sign": {"agree": 5, "disagree": 0}, "on_each_pair's_order": {"agree": 4, "disagree": 0, "too_close_to_tell": 6}, "mean_difference": 0.36, "mean_absolute_difference_as_percent_of_the_mean_size": 0.3, "mean_absolute_difference_in_changes_between_members_as_percent_of_their_mean_size": 20.0}}}]}